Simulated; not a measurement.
{"formula": "Sr2CaZn2", "space_group": "P4/mbm", "property": "optical response and colour of a metal", "method": {"name": "r²SCAN", "program": "dft", "known_error": "In our tests on 21 metals, its reflectance near 633 nm missed the measured one by 4 percentage points in the median, but by 19 to 28 in copper, TiN and AuAl₂, and in an earlier test by 38 in VN."}, "notes": ["The spectrum is that of independent particles, without local fields or spin–orbit coupling. The free electrons' damping isn't calculated, but taken as 0.1 eV. The transitions between bands are smeared by 0.1 eV, and their lifetimes, which would smooth peaks and dips, are left out.", "A reflectance is a flat surface's at normal incidence, and the colour is that of its mirror reflection in daylight. They and ε are means over polarisations. The film is free-standing and has that mean ε, and the sunlight is AM1.5G. The sphere is far smaller than the wavelength, and a value for a range is a mean over photon energy.", "The lowest plasmon is taken as the first energy at which ε₁ rises through zero with an ε₂ under 2, or under 5 if that zero is sharp. The strongest peak of energy loss can lie far higher. Over 8 eV ε₁ often grazes zero, so the plasmon can be many eV wide, and another zero could have counted. Its energy hasn't been tested against measurement."], "structure": {"cell": {"a": 8.282, "c": 4.854}, "sites": [["Sr", "4g", 0.1739, 0.6739, 0], ["Ca", "2b", 0, 0, 0.5], ["Zn", "4h", 0.3883, 0.8883, 0.5]], "relaxed_in": "r²SCAN", "starting_structure": "a calculated one from the Alexandria database"}, "values": {"unscreened_plasma_energy_of_free_electrons_eV": 3.34, "polarisation_of_plasmon_and_onset": "none, as they are those of the mean ε", "lowest_plasmon_eV": 9.79, "interband_onset_eV": null, "reflectance_percent": {"450 nm": 73, "550 nm": 71, "633 nm": 76, "650 nm": 76}, "permittivity_at_633_nm": {"ε1": -11, "ε2": 6.6}, "interband_ε2": {"0.5 eV": 70, "0.75 eV": 46, "1 eV": 33, "1.25 eV": 22, "1.5 eV": 12, "2 eV": 5.9, "3 eV": 1.2, "5 eV": 2.6}, "plasmonic_quality_−ε1/ε2_at_633_nm": 1.7, "colour_CIELAB": {"L*": 88, "a*": 2, "b*": 0, "C*": 2}, "sunlight_absorbed_by_an_opaque_piece_percent": 27, "daylight_through_a_10_nm_film_percent": 52, "width_of_hyperbolic_range_eV": 0.0, "absorption_of_a_small_sphere_in_water_um2_per_um3": {"400 to 700 nm": 68, "700 to 1350 nm": 4.8}, "mean_interband_ε2_from_800_to_2500_nm": 35}, "ground_state": {"method": "r²SCAN", "program": "dft", "energy_above_hull_meV_per_atom": 44, "magnetic_order": "none"}, "notes_on_the_results": {"notes": ["The free electrons' plasma energy is 3.34 eV (3.3 across c and 3.4 along c). The mean ε₁ first rises through zero at 4.61 eV, but with an ε₂ of 2.3 that is too damped to count as a plasmon. With such a loss a zero counts only if its width is under a fifth of its energy, and this one's width is 2.25 eV. The lowest zero that is sharp, or has little loss, is the plasmon at 9.79 eV. By axis, the lowest plasmons are: none under 8 eV across c and 3.14 eV along c.", "Up to 8 eV, the mean ε₂ of the transitions between bands has local peaks of 3.2 at 4.0 eV and 3.1 at 5.6 eV. It is already over 1 at 0.3 eV, the lowest energy that is looked at, so no onset is given. A clear window, in which it stays under 1 just above the plasmon, is looked for only where the plasmon lies under 5 eV.", "Between 0.5 and 5 eV, a small sphere of it in water absorbs with its most prominent peak at 3.00 eV, where its cross-section for each volume is 200 μm² per μm³ and ε is −3.4 + 1.2i for the polarisation that absorbs most. The sphere's plasmon needs ε₁ near −3.5 and a small ε₂.", "From 4.54 eV to 5.60 eV, ε₁ is negative for one polarisation and positive for another, and that is the widest of several such stretches. But to count as hyperbolic it has to be larger in size than ε₂ in both, and no such range is 0.05 eV wide. Within that stretch it comes nearest at 4.96 eV, where ε is −0.37 + 2.6i across c and 1.2 + 2.5i along c."]}, "run_times": {"this_property": ["r²SCAN single point with independent-particle optics (10 atoms, 180 k-points, 45-point k-mesh for the optics, 176 bands, k·p interpolation between the k-points): 74 s on 4 vCPUs (AMD EPYC)."]}}